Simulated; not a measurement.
{"formula": "SrPd3P", "space_group": "P4/nmm", "property": "electric field gradients and quadrupole couplings", "method": {"name": "r²SCAN", "program": "dft", "known_error": "In our tests on 74 crystals, 83 quadrupole couplings of various elements lay typically 10% from the measured ones, and within 25% four times in five, though small ones can be far off."}, "notes": ["The gradients are for atoms at rest. Vzz is the tensor's principal value of largest size. A coupling is the size of eQVzz/h, for the isotope's tabulated quadrupole moment Q (Stone, IAEA, INDC(NDS)-0833, 2021). A site's number counts its element's sites in the structure's order."], "caution": "Some of these results are doubtful; see the notes after them.", "values": {"sites": {"Sr": {"Vzz_1e21_V_per_m2": -0.69, "asymmetry": 0.0, "Vzz_axis": "along c", "isotope": "87Sr", "quadrupole_coupling_size_MHz": 5.06, "highest_NQR_line_MHz": 0.843}, "Pd1": {"Vzz_1e21_V_per_m2": null}, "Pd2": {"Vzz_1e21_V_per_m2": null}, "P": {"Vzz_1e21_V_per_m2": -0.25, "asymmetry": 0.0}}}, "structure": {"origin_choice": 2, "cell": {"a": 5.92, "c": 5.298}, "sites": [["Sr", "2a", 0.75, 0.25, 0], ["Pd", "2c", 0.25, 0.25, 0.1485], ["Pd", "4e", 0, 0, 0.5], ["P", "2c", 0.25, 0.25, 0.7157]], "relaxed_in": "r²SCAN", "starting_structure": "a calculated one, made by putting other elements into a structure from the Materials Project or the Crystallography Open Database and relaxing it with the learned potential PET-OMat"}, "ground_state": {"method": "r²SCAN", "program": "dft", "energy_above_hull_meV_per_atom": 12, "magnetic_order": "none"}, "notes_on_the_results": {"notes": ["In 10²¹ V/m², Vzz comes out as −9.55 (asymmetry 0.00) at Pd1 and −5.94 (asymmetry 0.74) at Pd2. That isn't given as a value, since it's what is left of large parts that cancel, on which our codes have disagreed.", "At P, a coarser mesh of k-points may change the gradient by up to a quarter, or by 0.04 × 10²¹ V/m² where it is small.", "The remaining notes are on the crystal's structure and ground state.", "The crystal lies 12 meV per atom above another structure of this formula, one from OQMD in space group I4_1md."]}, "run_times": {"this_property": ["r²SCAN single point with electric field gradients (10 atoms, 2,178 k-points): 15 s on 16 vCPUs (AMD EPYC).", "r²SCAN single point with electric field gradients (10 atoms, 972 k-points): 27 s on 4 vCPUs (AMD EPYC).", "Together these used 5.8 vCPU-minutes."]}}